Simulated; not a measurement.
{"formula": "Rb3AgSe2", "space_group": "R-3c", "property": "relaxed structure and formation energy", "method": {"name": "r²SCAN+rVV10", "program": "dft"}, "notes": ["A learned potential took the relaxation's first steps, and DFT finished it. No distortion of lower symmetry was looked for, except any that an order of spins or orbitals brings, so the crystal may be unstable against one.", "The hull is built from a list of measured and predicted phases of these elements, in the same method. Most of those were relaxed by a learned potential and then loosely by DFT, which in a few left the potential's cell as it was.", "In our tests the cohesive energies of 22 transition metals missed by 0.4 eV per atom on average, and a compound carries its elements' errors in proportion.", "The formation energy is relative to bcc Rb, fcc Ag and trigonal Se.", "Our list of phases has no other structure of this formula, so none was compared.", "r²SCAN+rVV10 puts Cu's and Ag's filled d levels too high, so such a compound's gap is typically 0.6 to 1.1 eV too narrow, and can close."], "values": {"formation_energy_eV_per_atom": -1.031, "energy_above_hull_meV_per_atom": 1, "cohesive_energy_eV_per_atom": 2.87, "band_gap_eV": 2.28, "gap_is_direct": true, "least_direct_gap_eV": 2.28, "density_g_per_cm3": 3.75, "volume_Å3_per_atom": 38.59, "magnetic_order": "none", "dimensions_of_bonding": 3, "is_polar": false, "nearest_neighbours_Å": {"Ag–Se": 2.45, "Rb–Se": 3.44}, "neighbours": {"Rb": "4 Se (2 at 3.44 and 2 at 3.45 Å) [RbSe₄, with angles of 83, 106, 109 and 127°]", "Ag": "2 Se at 2.45 Å (180° apart)", "Se": "1 Ag at 2.45 Å and 6 Rb (3 at 3.44 and 3 at 3.45 Å)"}, "shortest_distances_of_other_pairs_Å": {"Rb–Ag": 3.69}, "lowest_mixture_of_other_formulas": [{"formula": "RbAgSe", "space_group": "P6_3/mmc", "share_of_atoms": 0.5, "formation_energy_eV_per_atom": -0.8, "structure_is_from": "our own calculations"}, {"formula": "Rb2Se", "space_group": "Pnma", "share_of_atoms": 0.5, "formation_energy_eV_per_atom": -1.264, "structure_is_by_analogy": true}], "energy_above_that_mixture_meV_per_atom": 1}, "structure": {"cell": {"a": 9.208, "c": 18.917}, "sites": [["Rb", "18e", 0.2819, 0, 0.25], ["Ag", "6b", 0, 0, 0], ["Se", "12c", 0, 0, 0.1296]], "relaxed_in": "r²SCAN+rVV10", "before_relaxation": {"source": "a calculated one from the Open Quantum Materials Database", "space_group": "R-3c", "cell": {"a": 9.368, "c": 19.107}, "sites": [["Rb", "18e", 0.2829, 0, 0.25], ["Ag", "6b", 0, 0, 0], ["Se", "12c", 0, 0, 0.1297]]}}, "notes_on_the_results": {"notes": ["The Rb₂Se in the mixture lies 3 meV per atom below a measured form, which is in space group Fm-3m (COD 1535077).", "The relaxed crystal is itself among the listed phases, one from OQMD.", "No moments survive from a start with parallel spins.", "The band gap is direct, at Γ."], "on_the_method": {"known_error": "On compounds with a large volume per atom in our tests, it missed measured formation enthalpies by 0.06 eV per atom and volumes by 1.7% on average. Its competing phases and elements may have used any of our builds. Put on one zero, their energies agreed within 0.13 meV per atom in nine of ten, but about one magnetic run in fifty ended in another state."}}, "run_times": {"relaxation_and_ground_state": ["The learned potential PET-MAD, first guess at the structure, which DFT may not use (12 atoms): 15 s on 4 vCPUs (AMD EPYC).", "r²SCAN+rVV10 single point (12 atoms, 3×3×3 k-mesh, spin-polarised): 16 s on 4 vCPUs (AMD EPYC).", "r²SCAN+rVV10 relaxation (12 atoms, 3×3×3 k-mesh, 5 steps): 16 s on 4 vCPUs (AMD EPYC).", "r²SCAN+rVV10 relaxation (12 atoms, 80 k-points, 2 steps): 8 s on 16 vCPUs (Intel Xeon).", "r²SCAN+rVV10 single point with band energies (12 atoms, 3×3×3 k-mesh, bands at 35 k-points): 10 s on 16 vCPUs (AMD EPYC).", "r²SCAN+rVV10 single point with band energies (12 atoms, 3×3×3 k-mesh, bands at 3 k-points): 9 s on 4 vCPUs (AMD EPYC).", "Together these used 8.5 vCPU-minutes."]}}